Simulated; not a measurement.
{"formula": "Zn2CrV3O8", "space_group": "R-3", "property": "band gap", "method": {"name": "HSE06, without phonons or spin–orbit coupling", "program": "dft", "known_error": "In our tests on 44 magnetic insulators of 3d metals, HSE06 missed the measured gap, mostly an edge of absorption, by 0.7 eV on average, and was usually too wide."}, "notes": ["The least direct gap is taken within one spin.", "HSE06's band edges were sought on its k-mesh, at points where the ground state's bands lie at or near their edges, and where its own levels pointed to a narrower gap. So a place that symmetry doesn't fix is usually taken from those bands, and is only rough.", "Excitations within a partly filled d shell can absorb light far below this gap.", "Coordinates of k are in the reciprocal axes of the conventional cell.", "The remaining notes are on the crystal's structure and ground state.", "r²SCAN+U can choose the wrong magnetic order, or give one to a crystal that really has none.", "With a U, an order of the d orbitals can distort a crystal far more than it really does."], "values": {"band_gap_eV": 2.73, "gap_type": "indirect", "valence_top_at": "near k = (0.38, −0.35, 1.27)", "conduction_bottom_at": "zone-boundary point k = (0.5, 0, 0.5)", "least_direct_gap_eV": 2.93, "least_direct_gap_at": "near k = (0.25, 0.2, 1.42)", "sizes_of_the_largest_moments_within_atomic_spheres_μB": {"Cr": 2.44, "V": 1.53}}, "structure": {"cell": {"a": 5.936, "c": 14.521}, "sites": [["Zn", "6c", 0, 0, 0.3749], ["Cr", "3a", 0, 0, 0], ["V", "9d", 0.5, 0, 0.5], ["O", "6c", 0, 0, 0.2388], ["O", "18f", 0.0279, 0.5061, 0.7517]], "relaxed_in": "r²SCAN+U (U = 1 eV on Cr and 1 eV on V)", "starting_structure": "a guess, made by putting other elements into another crystal's structure, and relaxing or resizing it with learned potentials"}, "ground_state": {"method": "r²SCAN+U", "program": "dft", "energy_above_hull_meV_per_atom": 2, "band_gap_eV": 1.2, "magnetic_order": "ferrimagnetic"}, "notes_on_the_results": {"notes": ["Both edges belong to the majority spin.", "The remaining notes are on the crystal's structure and ground state.", "The crystal's structure is within 0.1 Å of space group R-3m.", "The crystal's relaxation began in space group R-3m with 14 atoms in the primitive cell, and didn't keep that symmetry."]}, "run_times": {"this_property": ["HSE06 single point with band energies (14 atoms, 4×4×4 k-mesh, bands at 2 k-points, spin-polarised): 54 s on 16 vCPUs (AMD EPYC)."]}}